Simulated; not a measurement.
{"formula": "Ba2Mg(BO3)2", "space_group": "R-3m", "property": "band gap under pressure", "method": {"name": "r²SCAN, from cells of slightly less and more volume with the shape and atoms relaxed, at 0 K", "program": "dft", "known_error": "In our tests of r²SCAN on nine mostly stiff crystals without moments, the gap's dE/d ln V was on average 1.0 eV from the measured one and its dE/dP 7 meV per GPa, though a soft crystal's error per GPa can be many times that."}, "notes": ["The remaining notes are on the crystal's structure and ground state.", "The gap in r²SCAN is typically 20 to 30% too narrow, by our tests."], "caution": "Some of these results are doubtful; see the notes after them.", "structure": {"cell": {"a": 5.352, "c": 16.565}, "sites": [["Ba", "6c", 0, 0, 0.2238], ["Mg", "3a", 0, 0, 0], ["B", "6c", 0, 0, 0.4101], ["O", "18h", 0.1495, 0.8505, 0.5908]], "relaxed_in": "r²SCAN", "starting_structure": "a measured one from the Crystallography Open Database"}, "values": {"gap_slope_with_pressure_meV_per_GPa": null, "gap_slope_with_log_volume_eV": null, "least_direct_gap_slope_with_log_volume_eV": -8.11, "hydrostatic_bulk_modulus_GPa": 88.6}, "ground_state": {"method": "r²SCAN", "program": "dft", "energy_above_hull_meV_per_atom": 0, "band_gap_eV": 5.6, "magnetic_order": "none"}, "notes_on_the_results": {"notes": ["With 2% less and more volume (steps of 0.02 in ln V), and the shape and atoms relaxed, the pressure changes by +1.87 and −1.67 GPa, which is a bulk modulus of 88.6 GPa. Each 1% of volume changes a by 0.17% and c by 0.66%.", "The r²SCAN gap changes by +56 meV when squeezed and by −145 meV when stretched. Those make no single slope, as the bottom of the conduction bands moves to another k-point when stretched. The squeezed side alone gives a dE/d ln V of −2.78 eV and the stretched side −7.25, and neither counts as a result.", "The least direct gap changes by +161 meV when squeezed and by −163 meV when stretched, so its dE/d ln V is −8.11 eV and its dE/dP is 91.5 meV per GPa."]}, "run_times": {"this_property": ["r²SCAN relaxation in a fixed cell, 5 runs (11 atoms, 320 k-points): from 6 s (3 steps) to 22 s (5 steps) on 16 vCPUs, summing to 75 s.", "r²SCAN single point with band energies, 3 runs (11 atoms, 108 k-points): from 6 s (bands at 41 k-points) to 7 s (bands at 40 k-points) on 4 vCPUs (AMD EPYC), summing to 20 s.", "Together these used 21 vCPU-minutes."]}}